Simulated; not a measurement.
{"formula": "ZrCuSi", "space_group": "Pnma", "property": "plasma frequency and Fermi velocity", "method": {"name": "r²SCAN", "program": "The DFT code and BoltzTraP2 26.3.1", "known_error": "In our tests on 28 metals, its plasma frequencies missed the measured ones by 13% in the median and were mostly too high, most of all in the magnets Fe and FeSn, at 1.7 and 2.6 times the measured."}, "notes": ["BoltzTraP2 interpolated the bands from 470 irreducible k-points. The sums over the Fermi surface are at 300 K, without spin–orbit coupling. The plasma frequency is Drude's, unscreened. All electrons are taken to have one mean free path λ, which isn't calculated. Correlations that make electrons heavier are left out."], "values": {"plasma_frequency_eV": 3.16, "rms_fermi_velocity_1e5_m_per_s": 3.84, "resistivity_times_mean_free_path_1e-16_ohm_m2": 19.6, "lowest_plasma_frequency_eV": 2.76, "highest_plasma_frequency_eV": 3.8, "resistivity_times_mean_free_path_along_best_axis_1e-16_ohm_m2": 14.0, "resistivity_times_mean_free_path_along_worst_axis_1e-16_ohm_m2": 24.8}, "structure": {"cell": {"a": 6.509, "b": 3.928, "c": 7.24}, "sites": [["Zr", "4c", 0.0078, 0.25, 0.196], ["Cu", "4c", 0.1728, 0.25, 0.5775], ["Si", "4c", 0.2807, 0.25, 0.9014]], "relaxed_in": "r²SCAN", "starting_structure": "a calculated one from the Materials Project"}, "ground_state": {"method": "r²SCAN", "program": "dft", "energy_above_hull_meV_per_atom": 0, "magnetic_order": "none"}, "notes_on_the_results": {"notes": ["The plasma frequency is 3.80 eV along a, 2.83 along c and 2.76 along b, with a root mean square of 3.16.", "The resistivity times λ is 14.0 × 10⁻¹⁶ Ω m² along a, 24.2 along b and 24.8 along c, with a harmonic mean of 19.6."]}, "run_times": {"this_property": ["r²SCAN single point with band energies, 5 runs (12 atoms, 240 k-points): from 7 s (bands at 81 k-points) to 38 s (bands at 200 k-points) on 16 vCPUs, summing to 94 s.", "BoltzTraP2, band interpolation and Boltzmann transport, 3 runs (12 atoms, 5 bands): from 3 s (81 irreducible k-points) to 3 s (470 irreducible k-points) on 4 vCPUs (AMD EPYC), summing to 9 s.", "Together these used 26 vCPU-minutes."]}}